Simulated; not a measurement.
{"formula": "MnP2S6", "space_group": "R3", "property": "Bader charges", "method": {"name": "r²SCAN+rVV10, with Bader's analysis of the density", "program": "our DFT code", "known_error": "In our tests on over 100 crystals, our DFT code's and VASP's mean charges of an element differed by 0.01 e in the median, and by about 0.3 e at most, in perchlorates, where our DFT code's match a calculation with all the electrons."}, "notes": ["A Bader charge is not an oxidation state: in a salt it's usually smaller, and in an alloy it also counts how the atoms share the space.", "Our own script averages the atoms' charges, and gives any maximum of the density on a bond between two like atoms of a non-metal or metalloid to those atoms.", "The remaining notes are on the crystal's structure and ground state.", "Without a U, the gap in r²SCAN+rVV10 of a compound with moments on an open d shell can be several times too narrow.", "r²SCAN+rVV10 can choose the wrong magnetic order, or give one to a crystal that really has none."], "values": {"mean_charges_e": {"Mn": 1.33, "P": 1.25, "S": -0.64}, "mean_basin_volumes_Å3": {"Mn": 9.7, "P": 11.0, "S": 26.0}}, "structure": {"cell": {"a": 5.838, "c": 19.086}, "sites": [["Mn", "3a", 0, 0, 0], ["P", "3a", 0, 0, 0.2766], ["P", "3a", 0, 0, 0.3893], ["S", "9b", 0.0111, 0.3157, 0.0817], ["S", "9b", 0.0101, 0.6953, 0.9182]], "relaxed_in": "r²SCAN+rVV10", "starting_structure": "a calculated one from the Alexandria database"}, "ground_state": {"method": "r²SCAN+rVV10", "program": "our DFT code", "energy_above_hull_meV_per_atom": 41, "magnetic_order": "ferromagnetic"}, "run_times": {"this_property": ["Our DFT code, r²SCAN+rVV10 single point with Bader charges (9 atoms, 200 k-points, spin-polarised): 25 s on 16 vCPUs (AMD EPYC)."]}}